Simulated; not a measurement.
{"formula": "Na2YSbTe4", "space_group": "P2/m", "property": "band gap", "method": {"name": "HSE06, without phonons or spin–orbit coupling, but for the values that name the coupling", "program": "dft", "known_error": "In our tests on 150 semiconductors to which it gave 1 to 4 eV, HSE06 missed the measured gap by 0.3 eV on average, and was up to about 1 eV too narrow in ionic ones."}, "notes": ["The change that spin–orbit coupling makes to the gap is from HSE06 made self-consistent with it.", "In our tests on 16 gaps under 4 eV, HSE06 with the coupling was 0.2 eV narrower than measured on average, and it can be 1 eV narrower in an ionic crystal.", "Coordinates of k are in the reciprocal axes of the conventional cell."], "values": {"band_gap_eV": 1.41, "gap_type": "indirect", "valence_top_at": "zone-boundary point k = (0, 0.5, 0)", "conduction_bottom_at": "zone-boundary point k = (0.5, 0, 0)", "least_direct_gap_eV": 1.72, "least_direct_gap_at": "zone-boundary point k = (0.5, 0, 0)", "band_gap_with_spin_orbit_eV": 1.31, "least_direct_gap_with_spin_orbit_eV": 1.51}, "structure": {"cell": {"a": 7.655, "b": 4.392, "c": 7.835, "beta": 108.76}, "sites": [["Na", "1a", 0, 0, 0], ["Na", "1e", 0.5, 0.5, 0], ["Y", "1f", 0, 0.5, 0.5], ["Sb", "1g", 0.5, 0, 0.5], ["Te", "2m", 0.2462, 0, 0.7339], ["Te", "2n", 0.2562, 0.5, 0.2659]], "relaxed_in": "r²SCAN+rVV10", "starting_structure": "a calculated one from the Alexandria database"}, "ground_state": {"method": "r²SCAN+rVV10", "program": "dft", "energy_above_hull_meV_per_atom": 5, "band_gap_eV": 1.21, "band_gap_with_spin_orbit_eV": 1.13, "magnetic_order": "none"}, "run_times": {"this_property": ["HSE06 single point with band energies (8 atoms, 54 k-points, bands at 10 k-points): 48 s on 16 vCPUs (Intel Xeon).", "HSE06 single point (8 atoms, 16 k-points): 6 s on 16 vCPUs (AMD EPYC).", "HSE06+SOC single point (8 atoms, 16 k-points): 55 s on 16 vCPUs (Intel Xeon).", "Together these used 29 vCPU-minutes."]}}